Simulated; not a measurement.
{"formula": "Ag2BeSiSe4", "space_group": "I-4", "property": "refractive index and optical absorption", "method": {"name": "r²SCAN by independent particles, moved to HSE06's gap, without excitons, local fields, phonons or spin–orbit coupling", "program": "dft", "known_error": "In our tests on 54 crystals with direct gaps over 1.2 eV, it missed the refractive index measured below the gap by 3% on average, while Abbe numbers were about a quarter too high, and absorption near the edge was often only half the measured."}, "notes": ["The onsets share the error of HSE06's gap. In our tests on 80 compounds of Cu or Ag, HSE06 missed the measured gap by 0.35 eV on average, and was usually too narrow.", "The remaining notes are on the crystal's structure and ground state.", "r²SCAN puts Cu's and Ag's filled d levels too high, so such a compound's gap is typically 0.6 to 1.1 eV too narrow, and can close."], "structure": {"cell": {"a": 5.907, "c": 10.242}, "sites": [["Ag", "2a", 0, 0, 0], ["Ag", "2c", 0, 0.5, 0.25], ["Be", "2b", 0, 0, 0.5], ["Si", "2d", 0, 0.5, 0.75], ["Se", "8g", 0.1946, 0.2483, 0.6218]], "relaxed_in": "r²SCAN", "starting_structure": "a calculated one from the Alexandria database"}, "values": {"refractive_index_at_long_wavelengths": 2.57, "electronic_permittivity": 6.59, "refractive_index_at_589_nm": 2.76, "refractive_index_at_589_nm_by_polarisation": {"across c": 2.78, "along c": 2.71}, "birefringence_at_long_wavelengths": 0.075, "birefringence_at_589_nm": 0.071, "abbe_number": null, "onset_of_direct_absorption_at_1_per_μm_eV": 2.65, "onset_above_band_gap_eV": 0.21, "onset_of_direct_absorption_at_10_per_μm_eV": 3.41, "direct_absorption_at_589_nm_per_μm": 0, "efficiency_of_an_ideal_solar_cell_0.5_μm_thick_by_direct_absorption_percent": 10.2}, "ground_state": {"method": "r²SCAN", "program": "dft", "energy_above_hull_meV_per_atom": 17, "magnetic_order": "none"}, "notes_on_the_results": {"notes": ["Every transition is moved up by 0.55 eV, which makes the least direct gap 2.44 eV, as in HSE06. That is also its band gap.", "The transition across r²SCAN's least direct gap, at Γ, is allowed: its Kane energy 2|p|²/m is 2.7 eV, as a mean over polarisations (0.00 across c and 8.1 along c).", "Some polarisation reaches 1 per μm at 2.47 eV, and at 2.76 eV all of them do, a spread of 0.29 eV. By axis, it is first reached at 2.76 eV across c and 2.47 eV along c.", "Up to 9 eV, the mean ε₂, smoothed, has peaks of 5.5 at 3.7 eV and 9.2 at 5.2 eV.", "The mean index rises by 0.2008 from 656 to 486 nm, for an Abbe number of 8.8, which doesn't count, since the crystal absorbs at or near those wavelengths.", "Sunlight (AM1.5G) offers 6.9 mA/cm² above the band gap of 2.44 eV, of which a film 500 nm thick on a mirror, with no reflection at its front, absorbs 5.2. With only the radiative loss of a perfect absorber with that gap, a film's efficiency would be 10.2%."]}, "run_times": {"this_property": ["HSE06 single point with band energies (8 atoms, 4×4×4 k-mesh, bands at 2 k-points): 38 s on 16 vCPUs (AMD EPYC).", "r²SCAN single point with independent-particle optics, 2 runs (8 atoms, 5×5×5 k-mesh): 13 s (1 k-point for the optics, 14 empty bands) and 1.8 min (34 empty bands) on 4 vCPUs (AMD EPYC).", "Together these used 18 vCPU-minutes."]}}